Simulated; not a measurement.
{"formula": "Pd6Ag2BP", "space_group": "R-3", "property": "optical response and colour of a metal", "method": {"name": "r²SCAN", "program": "dft", "known_error": "In our tests on 21 metals, its reflectance near 633 nm missed the measured one by 4 percentage points in the median, but by 19 to 28 in copper, TiN and AuAl₂, and in an earlier test by 38 in VN."}, "notes": ["The spectrum is that of independent particles, without local fields or spin–orbit coupling. The free electrons' damping isn't calculated, but taken as 0.1 eV. The transitions between bands are smeared by 0.1 eV, and their lifetimes, which would smooth peaks and dips, are left out.", "A reflectance is a flat surface's at normal incidence, and the colour is that of its mirror reflection in daylight. They and ε are means over polarisations. The film is free-standing and has that mean ε, and the sunlight is AM1.5G. The sphere is far smaller than the wavelength, and a value for a range is a mean over photon energy.", "r²SCAN puts the filled d bands of Ag too high, so any transitions from them begin too low, in a true metal by some tenths of an eV.", "The lowest plasmon is taken as the first energy at which ε₁ rises through zero with an ε₂ under 2, or under 5 if that zero is sharp."], "caution": "The crystal's structure or ground state is in some doubt; see the notes after the results.", "values": {"unscreened_plasma_energy_of_free_electrons_eV": 3.23, "least_unscreened_plasma_energy_over_polarisations_eV": 3.17, "polarisation_of_plasmon_and_onset": "none, as they are those of the mean ε", "lowest_plasmon_eV": null, "interband_onset_eV": null, "reflectance_percent": {"450 nm": 53, "550 nm": 52, "633 nm": 54, "650 nm": 54}, "permittivity_at_633_nm": {"ε1": 0.81, "ε2": 21}, "interband_ε2": {"0.5 eV": 52, "0.75 eV": 36, "1 eV": 27, "1.25 eV": 24, "1.5 eV": 24, "2 eV": 20, "3 eV": 12, "5 eV": 6.3}, "colour_CIELAB": {"L*": 78, "a*": 0, "b*": 0, "C*": 0}, "sunlight_absorbed_by_an_opaque_piece_percent": 45, "daylight_through_a_10_nm_film_percent": 23, "width_of_hyperbolic_range_eV": 0.0, "absorption_of_a_small_sphere_in_water_um2_per_um3": {"400 to 700 nm": 16, "700 to 1350 nm": 5.4}, "mean_interband_ε2_from_800_to_2500_nm": 31}, "structure": {"cell": {"a": 6.437, "c": 12.684}, "sites": [["Pd", "18f", 0.0509, 0.4393, 0.7648], ["Ag", "6c", 0, 0, 0.2878], ["B", "3a", 0, 0, 0], ["P", "3b", 0, 0, 0.5]], "relaxed_in": "r²SCAN", "starting_structure": "a calculated one from the Alexandria database"}, "ground_state": {"method": "r²SCAN", "program": "dft", "energy_above_hull_meV_per_atom": 59, "magnetic_order": "none"}, "notes_on_the_results": {"notes": ["The free electrons' plasma energy is 3.23 eV (3.3 across c and 3.2 along c). The mean ε₁ first rises through zero at 0.99 eV, but with an ε₂ of 29 that is too damped to count as a plasmon. The mean ε has no plasmon up to 24 eV.", "The mean ε₂ of the transitions between bands is already over 1 at 0.3 eV, the lowest energy that is looked at, so no onset is given.", "The absorption of a small sphere of it in water has no strong, clear peak between 0.5 and 5 eV, but rises to 66 μm² per μm³ by 5 eV. The sphere's plasmon needs ε₁ near −3.5 and a small ε₂.", "From 5.63 eV to 7.67 eV, ε₁ is negative for one polarisation and positive for another, and that is the widest of several such stretches. But to count as hyperbolic it has to be larger in size than ε₂ in both, and no such range is 0.05 eV wide. Within that stretch it comes nearest at 7.35 eV, where ε is −0.44 + 3.9i across c and 0.54 + 4.8i along c.", "The remaining notes are on the crystal's structure and ground state.", "The crystal's relaxation moved far from the starting structure.", "The crystal's relaxation began in space group P-1 with 10 atoms in the primitive cell, and ended within 0.03 Å of the higher symmetry of space group R-3."]}, "run_times": {"this_property": ["r²SCAN single point with independent-particle optics (10 atoms, 441 k-points, 155 bands, k·p interpolation between the k-points): 87 s on 16 vCPUs (AMD EPYC)."]}}